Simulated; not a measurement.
{"formula": "Sr3Ca2Bi3", "space_group": "P6_3/mcm", "property": "band gap", "method": {"name": "HSE06, without phonons or spin–orbit coupling", "program": "dft", "known_error": "In our tests HSE06 closed several narrow gaps, of up to 0.3 eV, and an optical one of 0.75 eV. A zero can also be false where the real crystal has a lower symmetry."}, "caution": "The crystal's structure or ground state is in some doubt; see the notes after the results.", "structure": {"cell": {"a": 9.513, "c": 7.194}, "sites": [["Sr", "6g", 0.252, 0, 0.25], ["Ca", "4d", "1/3", "2/3", 0], ["Bi", "6g", 0.6069, 0, 0.25]], "relaxed_in": "r²SCAN+rVV10", "starting_structure": "a calculated one, made by putting other elements into a structure from the Materials Project or the Crystallography Open Database and relaxing it with the learned potential PET-OMat"}, "values": {"band_gap_eV": 0.0}, "ground_state": {"method": "r²SCAN+rVV10", "program": "dft", "energy_above_hull_meV_per_atom": 14, "band_gap_eV": 0.0, "band_gap_with_spin_orbit_eV": 0.0, "magnetic_order": "ferromagnetic", "kind_of_order_is_decided_in_this_method": false}, "notes_on_the_results": {"notes": ["The valence and conduction bands overlap, by at least 0.15 eV.", "It isn't counted as a half-metal in HSE06: the majority spin has a gap of 0.16 eV, but the Fermi level lies at or beyond its lower edge.", "The remaining notes are on the crystal's structure and ground state.", "The magnetic order is undecided, since a rougher run with opposed spins, which are slight within the atomic spheres, ended near or below parallel spins and wasn't followed up. DFT often gives a metal weak moments that the real one lacks, so this one's may not be real.", "The ground state's bands, in r²SCAN+rVV10, touch or overlap only slightly, and that functional can close a real gap."]}, "run_times": {"this_property": ["HSE06 single point with band energies (16 atoms, 36 k-points, bands at 2 k-points, spin-polarised): 64 s on 32 vCPUs (AMD EPYC)."]}}